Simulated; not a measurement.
{"formula": "Sr2CoN2", "space_group": "I4/mmm", "property": "lattice thermal conductivity", "of": {"temperature_K": 600}, "method": {"name": "the phonons' Boltzmann equation with three-phonon, four-phonon and isotope scattering but none by spins, and wave-like tunnelling between branches, on forces from r²SCAN", "program": "The DFT code, phono3py 4.13 and FourPhonon 1.3, with our own scripts for the force constants", "known_error": "In our test of r²SCAN near 300 K on 7 crystals with such strongly damped phonons, it was typically a factor of 1.4 from the measured value, and mostly too low. None of those was a metal or a magnet, or held hydrogen."}, "notes": ["The crystal is taken as perfectly ordered, and any mixing of its elements on one kind of site, as in a solid solution, would usually lower the conductivity, and greatly if their masses differ widely.", "The conductivity is a mean over directions, for the perfect lattice as it is at 0 K, whether or not that survives to this temperature.", "The force constants were fitted to the forces in 60 randomly displaced supercells, with Born charges found by perturbation theory with PBEsol+U, on the crystal as relaxed in that, with a U of 3.32 eV on Co.", "The strongest bonds set the cubic forces' share, which says little of a loosely held atom.", "The carriers' medians are weighted by the heat that each mode carries, and that of the free path needn't be the product of the other two. These medians follow whichever modes still carry the heat, so more scattering can raise them.", "Branches are counted from the lowest at each wavevector.", "The phonons' mesh has 2,890 wavevectors, and a listed mode's share of the heat is that of all its equivalent wavevectors together. The modes nearest Γ also stand for the longer waves that the mesh misses, so their shares, and those of the lowest frequencies, depend on the mesh. The four-phonon rates are sampled at random, so the lifetime and share of a mode that is scattered mostly that way can be far off.", "Tunnelling between branches is in the conductivity, and is left out of the shares of the heat and of the medians.", "The heat capacity and the diffusivity too are the vibrations' alone.", "Wavevectors q are in the reciprocal axes of the conventional cell.", "The remaining notes are on the crystal's structure and ground state.", "r²SCAN can choose the wrong magnetic order, or give one to a crystal that really has none."], "caution": "Some of these results are doubtful; see the notes after them.", "values": {"conductivity_W_per_m_K": 3.6, "conductivity_by_axis_W_per_m_K": {"a": 3.1, "b": 3.1, "c": 4.6}, "isotopically_pure_conductivity_W_per_m_K": 3.6, "conductivity_in_100_nm_grains_W_per_m_K": 3.0, "conductivity_by_axis_within_one_100_nm_grain_W_per_m_K": {"a": 2.6, "b": 2.6, "c": 3.8}, "frequency_below_which_heat_is_carried_in_100_nm_grains_cm-1": {"50%": 93, "90%": 169}, "percent_of_heat_by_the_lowest_three_branches_in_100_nm_grains": 67, "lattice_thermal_diffusivity_mm2_per_s": 1.7, "isochoric_heat_capacity_MJ_per_m3_K": 2.13, "heat_carriers": {"median_free_path_nm": 10, "median_speed_km_per_s": 2.6, "median_lifetime_ps": 4.1, "percent_of_heat_capacity_that_carries_half_the_heat": 3.2}, "frequency_below_which_heat_is_carried_cm-1": {"50%": 84, "90%": 152}, "percent_of_heat_by_frequency_cm-1": {"0 to 50": 28, "50 to 100": 35, "100 to 150": 26, "150 to 200": 4, "200 to 250": 0, "250 to 300": 1, "over 300": 4}, "percent_of_heat_by_branch": {"1": 28, "2": 20, "3": 24, "4": 7, "5": 9, "6": 3, "7 to 15": 9}, "modes_that_carry_the_most_heat": [{"branch": 3, "at": "q = (1/17, 0, 1/5)", "equivalent_wavevectors": 8, "frequency_cm-1": 39, "speed_km_per_s": 5.5, "lifetime_ps": 14, "percent_of_heat": 2.6}, {"branch": 3, "at": "q = (1/17, 0, 0)", "equivalent_wavevectors": 4, "frequency_cm-1": 25, "speed_km_per_s": 4.9, "lifetime_ps": 31, "percent_of_heat": 2.5}, {"branch": 1, "at": "q = (1/17, 0, 0)", "equivalent_wavevectors": 4, "frequency_cm-1": 13, "speed_km_per_s": 2.6, "lifetime_ps": 100, "percent_of_heat": 2.3}, {"branch": 1, "at": "q = (1/17, 1/17, 1/5)", "equivalent_wavevectors": 8, "frequency_cm-1": 25, "speed_km_per_s": 2.8, "lifetime_ps": 31, "percent_of_heat": 1.2}, {"branch": 1, "at": "q = (0, 0, 1/5)", "equivalent_wavevectors": 2, "frequency_cm-1": 14, "speed_km_per_s": 2.6, "lifetime_ps": 99, "percent_of_heat": 1.2}, {"branch": 2, "at": "q = (0, 0, 1/5)", "equivalent_wavevectors": 2, "frequency_cm-1": 14, "speed_km_per_s": 2.6, "lifetime_ps": 99, "percent_of_heat": 1.2}, {"branch": 3, "at": "q = (1/17, 1/17, 1/5)", "equivalent_wavevectors": 8, "frequency_cm-1": 47, "speed_km_per_s": 5.1, "lifetime_ps": 8.5, "percent_of_heat": 1.1}, {"branch": 1, "at": "q = (1/17, 1/17, 0)", "equivalent_wavevectors": 4, "frequency_cm-1": 19, "speed_km_per_s": 2.6, "lifetime_ps": 55, "percent_of_heat": 1.1}], "heat_capacity_weighted_anharmonic_linewidth_percent_of_frequency": 4.4, "cubic_forces_at_classical_thermal_displacements_percent_of_harmonic": 27, "four_phonon_percent_of_heat_carrying_phonons_scattering": 17, "tunnelling_percent_of_conductivity": 7}, "structure": {"cell": {"a": 3.829, "c": 12.648}, "sites": [["Sr", "4e", 0, 0, 0.3484], ["Co", "2a", 0, 0, 0], ["N", "4e", 0, 0, 0.1402]], "relaxed_in": "r²SCAN", "starting_structure": "a calculated one from the Materials Project"}, "ground_state": {"method": "r²SCAN", "program": "dft", "energy_above_hull_meV_per_atom": 0, "magnetic_order": "antiferromagnetic"}, "notes_on_the_results": {"notes": ["The forces are those of the antiferromagnetic state that was calculated, at 0 K. Its spins then have less symmetry than the crystal, so the fit averages the force constants over their domains, and misses the harmonic forces by 1.7%. Heat that the spins carry is left out, and so is their scattering of phonons. That scattering would lower the lattice's part, above all where the spins are disordered. In our test at 300 K, MnF₂, MnO and MnTe, and NiO and Fe₂O₃ with a U, came out at 0.7 to 1.4 times their measured conductivities, but Cr₂O₃ at 3.4 times.", "The conductivity would be 185% higher without four-phonon scattering, and 1% lower in the relaxation-time approximation. The rise without four-phonon scattering is more than those collisions' share suggests, partly since it rests on modes with little other scattering, which are sampled coarsely.", "Our own correction for the longest sound waves, which phono3py's mesh samples poorly, gives 7% of the conductivity.", "The grains' walls are taken to scatter every phonon. The conductivity in grains includes 0.25 W/(m K) of tunnelling, which was calculated again with the walls' scattering added to the modes' widths. The values by axis within one grain include tunnelling.", "Tunnelling isn't calculated again for the mean values without four-phonon scattering and with one isotope of each element, but is held at 0.25 W/(m K).", "By the fitted force constants, the lowest optical mode at Γ is 113 cm⁻¹, moving the atoms mostly perpendicular to c, with 95% of its kinetic energy on Sr; and the lowest mode of the waves that double the cell, at the zone-boundary point q = (0, 0, 1), is 62 cm⁻¹, moving the atoms mostly perpendicular to c, with 89% of its kinetic energy on Sr and 11% on N. A mode can be low because its atoms are heavy, so these shares needn't show which atom is held most loosely.", "At 600 K its phonons are strongly damped. Heat then also shifts their frequencies, which is left out, and can change the value by a third or more.", "A separate calculation of its harmonic spectrum, by frozen waves, found no imaginary mode at its own wavevectors.", "The remaining notes are on the crystal's structure and ground state.", "Without a U, the gap in r²SCAN of a compound with moments on an open d shell can be several times too narrow."]}, "run_times": {"this_property": ["Drawing of randomly displaced supercells: 1 s on 4 vCPUs (AMD EPYC).", "r²SCAN single point, 62 runs (spin-polarised): from 22 s (30 atoms, 12 k-points) to 2.0 min (50 atoms, 18 k-points) on 16 vCPUs, summing to 45 min.", "r²SCAN single point, 4 runs (30 atoms, 2×2×2 k-mesh, spin-polarised): 46 to 71 s each on 4 vCPUs (AMD EPYC), summing to 4.0 min.", "PBEsol+U single point, 5 runs (10 atoms, spin-polarised): from 6 s (60 k-points) to 16 s (225 k-points) on 4 vCPUs (AMD EPYC), summing to 44 s.", "PBEsol+U search for the lowest filling of the orbitals, 2 runs (10 atoms, 16 k-points, spin-polarised, light settings): 3 to 10 s each on 4 vCPUs (AMD EPYC).", "PBEsol+U relaxation (10 atoms, 60 k-points, spin-polarised, 5 steps): 16 s on 4 vCPUs (AMD EPYC).", "PBEsol+U single point with band energies (10 atoms, 225 k-points, bands at 87 k-points, spin-polarised): 12 s on 16 vCPUs (AMD EPYC).", "PBEsol+U single point with band energies (10 atoms, 225 k-points, bands at 5 k-points, spin-polarised): 14 s on 4 vCPUs (AMD EPYC).", "PBEsol+U DFPT permittivity and Born charges with their ground state (10 atoms, 135 k-points, 240-point k-mesh for the field's response in a reduced basis, 1,440-point k-mesh for the sum of the electric susceptibility, spin-polarised): 3.2 min on 16 vCPUs (AMD EPYC).", "phono3py and FourPhonon, phonon Boltzmann transport with three-phonon scattering and randomly sampled four-phonon processes, after a fit of force constants to given forces (5 atoms, 2,890 three-phonon q-points): 3.1 min on 16 vCPUs (AMD EPYC).", "Together these used 14 vCPU-hours."]}}